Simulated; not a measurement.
{"fragment": "HCO", "formula": "CHO", "covered_by": "CO*, 10 in the cell, or 9.9 a nm²", "face": "Rh(111)", "about": "Part of a network of reactions for the thermal atomic layer deposition of Rh on itself. The slab was cut from the crystal at rev-vdW-DF2's lattice (a = 3.811 Å), and is 6.6 Å thick, with its lowest 50% of atoms held. In rev-vdW-DF2's tests of this slab with Cl, CO and an adatom, a finer k-mesh than the energies' moved an energy of adsorption by up to 0.01 eV (0.6%), a wider cell (where the site was the same) by 0.04 eV (2.1%), and more held layers by 0.06 eV (3.0%), where the percentages are of those energies' mean size. The clean slab has no moment in rev-vdW-DF2, but r²SCAN+rVV10 has a magnetic state that is 3 meV an atom lower, which isn't used.", "method": "Plane-wave PAW DFT in our DFT code. rev-vdW-DF2 made the structures and vibrations, from starts that learned potentials proposed, and r²SCAN+rVV10, optB88-vdW and RPBE are single points on those structures. optB88-vdW is close kin to rev-vdW-DF2, so their agreement shows little. RPBE has no dispersion, so it binds large fragments too weakly, to the slab and to each other. A star marks what is adsorbed. Energies are electronic, with no zero-point energy unless they say so. PET-MAD ran with D3 dispersion. The slab is Rh64, with its lowest 32 atoms held, in a cell of 1.01 nm² by 22.5 Å, with a dipole correction. Its k-mesh is 2×2 shifted for structures and 3×3 shifted for energies, which are extrapolated from a Gaussian smearing of 0.2 eV. Each energy had a search for lower electronic states. rev-vdW-DF2's also tested for a magnet, and the other methods have spin only where it found one. In a bond or a structure the slab's atoms are marked (s) and the layer's (l), and z is from the slab's highest atom under the layer alone. Atoms count as bonded within 1.22 times the sum of their covalent radii plus 0.1 Å, and hollows of different stacking aren't told apart. Wavenumbers are with the slab held still, so by the reduced mass the stretch of a bond to one of its atoms is too low, by up to about half where that atom is much the lighter. The layer is held still too, so the stretch of a heavy atom's bond to one of its light atoms can be several times too low. The layer's copies are spectators, and whatever the equation names is added to them. Every structure has that same count, which stay whole on the slab but are arranged anew, and its energy is taken against the layer alone, as its own search arranged it, which needn't be the lowest way. What is added can squeeze the spectators into the rest of a small cell, which can cost more than on a wide face at this coverage. Only a metal atom that is added, bare or in a complex, may bond to spectators, and not if one of its ligands is their like. Any other bond to one counts as another species, and so as another step. Whether such a layer would form, or last at a process's temperature, isn't tested here.", "the_layer_alone_in_rev-vdW-DF2": {"copies_by_their_bonds": {"C to 3 Rh": 6, "C to 2 Rh": 2, "C to 1 Rh": 2}}, "known_errors": ["Against 9 binding energies of H, O and small molecules on Ru, Rh and Ir, derived from measurements, the mean absolute error was 0.33 eV (29% of the mean size) in rev-vdW-DF2, 0.49 (43%) in r²SCAN+rVV10, 0.33 (29%) in optB88-vdW and 0.29 (25%) in RPBE. In rev-vdW-DF2, all of them were too strong. RPBE's error is mostly that of NH₃ and two alkanes, which it binds too weakly or not at all. In rev-vdW-DF2, 7 differences between them of over 0.2 eV (0.61 on average) were 25% off, and 100% had the right sign. So rev-vdW-DF2 missed our pass mark (0.2 eV and 25%, with differences under 50% off and 85% right in sign). Trends between faces are barely tested. No measured case had a halogen, a precursor or a large ligand, or was on Mo or a compound.", "That check is of clean faces. Among spectators only two values were checked, water's binding among O on Ru and CO's barrier to burning among O on Rh (with 0.44 of a layer, against the measured 0.5), and the mean absolute error was 0.18 eV (20% of the mean size) in rev-vdW-DF2, 0.33 (37%) in r²SCAN+rVV10, 0.18 (21%) in optB88-vdW and 0.27 (30%) in RPBE. These are too few for a pass.", "A lower arrangement may exist. A fragment that is no step's reactant has seldom had such a start.", "Of 161 random states and tops on covered faces, a search twice as long from another seed found one lower by over 0.1 eV for 29 (18%), by 1.12 eV at most, and only a higher one for 25. It found one for 1 of the 2 that had none.", "In 14 random cases with no spin in the narrower cells, VASP's r²SCAN+rVV10 gave the saddles' heights over their two ends within 0.008 eV of this program's on average (1.0% of their mean size), and 0.04 eV at worst."], "search": "The learned potential PET-MAD relaxed 72 starts, and then 32 changes to the lowest. Some were set aside, as it bonded to a spectator (20 starts); it broke up (5 starts). Another learned potential relaxed the lowest again. DFT relaxed 5 of the proposed structures.", "reaction": "CH4(g) + H2O(g) → HCO* + 2.5 H2(g)", "its_energy_eV": {"covered": {"rev-vdW-DF2": 1.6, "r²SCAN+rVV10": 1.63, "optB88-vdW": 1.54, "RPBE": 2.7, "range": "1.16 eV, 62% of their mean size (0.09 eV without RPBE)", "signs": "agree"}, "clean": {"rev-vdW-DF2": 1.21, "r²SCAN+rVV10": 1.28, "optB88-vdW": 1.18, "RPBE": 1.91}}, "rise_from_the_clean_face_eV": {"rev-vdW-DF2": 0.4, "r²SCAN+rVV10": 0.35, "optB88-vdW": 0.36, "RPBE": 0.79, "range": "0.44 eV, 93% of their mean size (0.05 eV without RPBE)", "signs": "agree"}, "in_rev-vdW-DF2": {"bonded": "C to 3 Rh; O to 1 Rh", "bonded_on_the_clean_face": "C to 2 Rh; O to 1 Rh", "bonds_to_the_slab_Å": {"C1–Rh(s)": [2.11, 2.11, 2.53], "O3–Rh(s)": [2.07]}, "own_bonds_Å": {"C1–H2": 1.11, "C1–O3": 1.28}, "bader_charge_e": -0.25, "bader_charges_e": {"C1": 0.59, "H2": 0.12, "O3": -0.96}, "work_function_eV": {"the_layer_alone": 7.07, "with_it": 6.87}, "wavenumbers_cm-1": "222 246 359 359 510 761 1156 1294 2897", "to_the_nearest_spectators_Å": ["C1–C(l) 2.79", "C1–C(l) 2.79", "O3–C(l) 3.35"], "structure_Å": "C1 0.00 0.00 1.53; H2 0.59 0.34 2.41; O3 -1.09 -0.62 1.78; Rh(s) 1.08 -0.91 -0.04; Rh(s) -0.24 1.39 -0.03; Rh(s) -1.59 -0.92 -0.21; C(l) -1.66 2.24 1.33; C(l) 1.12 -2.55 1.33; C(l) -1.62 -3.91 1.37"}, "doubts": ["Some of these results are doubtful; see the notes after them."], "notes_on_the_results": {"doubts": ["In rev-vdW-DF2 1 of 3 starts of HCO* on the clean face didn't stay as they were. The lowest of those became CO* + H*, 1.05 eV below the given state, which may be short-lived."]}, "run_times": ["a search for a fragment's layers with the learned potential PET-MAD (104 atoms): 1,546 s on 16 vCPUs (AMD EPYC).", "anneals by molecular dynamics, and relaxations with a learned potential, and not DFT (84 atoms): 80 s on one shared H100.", "relaxations with a learned potential, and not DFT, 2 runs (84 to 87 atoms): 2 s each on one shared H100.", "rev-vdW-DF2 relaxation of a slab in our DFT code, 9 runs (84 to 87 atoms): 51 to 187 s each on 16 vCPUs (AMD EPYC, Intel Xeon).", "rev-vdW-DF2 single point on a slab in our DFT code, with a search for lower electronic states, 4 runs (84 to 87 atoms): 41 to 363 s each on 16 vCPUs (AMD EPYC, Intel Xeon).", "a search for a fragment's poses with the learned potential PET-MAD (67 atoms): 134 s on 16 vCPUs (AMD EPYC).", "a search for a fragment's poses among spectators with the learned potential PET-MAD (87 atoms): 314 s on 16 vCPUs (Intel Xeon).", "r²SCAN+rVV10 single point on a slab in our DFT code, with a search for lower electronic states, 2 runs (84 to 87 atoms): 127 to 630 s each on 16 vCPUs (AMD EPYC, Intel Xeon).", "optB88-vdW single point on a slab in our DFT code, with a search for lower electronic states, 2 runs (84 to 87 atoms): 61 to 64 s each on 16 vCPUs (AMD EPYC).", "RPBE single point on a slab in our DFT code, with a search for lower electronic states, 2 runs (84 to 87 atoms): 76 to 81 s each on 16 vCPUs (Intel Xeon).", "rev-vdW-DF2 force constants of an adsorbate by finite differences in our DFT code (87 atoms): 551 s on 16 vCPUs (AMD EPYC)."]}